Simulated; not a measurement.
{"formula": "CaNi4O8", "space_group": "R-3m", "property": "barrier to an ion's migration", "of": {"ion": "Ca", "charge": 2, "mechanism": "vacancy", "path": "the easiest"}, "method": {"name": "r²SCAN+U (U = 2.4 eV on Ni) in a supercell, on paths from nudged elastic bands in the learned potential PET-OMat", "program": "The DFT code, with UPET 0.3.1 and ASE 3.30 for the paths", "known_error": "For doubly charged ions in magnets we have compared only two barriers with measurements, and r²SCAN+U was within the measured range for Co in CoO, and 0.4 eV above it for Ni in NiO, where half of that came from a saddle that ended in a higher electronic state."}, "notes": ["The barrier is the least energy, above the lowest form of one isolated vacancy, at which the hops that were found join into an endless path. The energy to make the vacancy, its binding to other defects, and zero-point motion are left out.", "The supercell has 104 atoms and repeats every 11.3 Å, with the crystal's lattice held. The vacancy is made by removing Ca²⁺, against a uniform background charge, so no polaron goes with it.", "The potential's own figures come from structures that the learned potential PET-OMat relaxed and DFT didn't. The potential was trained on PBE, and has no notion of charge.", "The search follows a limited number of forms and hops, and can miss a lower path.", "Fixed settings of the search for hops, unless a run says otherwise: BFGS relaxes the defect's forms to 0.015 eV/Å or for 150 steps, whichever comes first. Each hop is first relaxed halfway along, in up to 5 of the roomiest ways past the atoms in between. Only hops that may bear on a barrier, and a few more, get a band, by one of those ways. Another way gets one only if its middle lies below that band's top, so a lower way can be missed. A band starts with 5 to 9 images between its ends, and has springs of 1 eV/Å² and the improved tangent. FIRE moves it to 0.3 eV/Å or for 25 steps, and then, with its top image climbing and looser limits for the others, to 0.04 eV/Å or for 80 steps. A band that passes a resting place is split there. A top image that hasn't settled is then moved on its own, by BFGS. A hop is given up if its ends relax to other places, if over 0.12 eV/Å is left on its top image, or if an atom jumps over 2.2 Å between images. In a larger cell BFGS relaxes each form and saddle to 0.01 eV/Å or for 110 steps, with a saddle kept from moving along its unstable mode, or along its band if none is found. It counts as lost there if its fastest atom's distance to one of its 4 nearest neighbours changes by over 0.3 Å. Any band still running 120 minutes into the search is stopped, and so is any relaxation at 180 minutes.", "Fixed settings of the denser bands in PET-OMat: up to 12 hops that still have no saddle, and may decide the easiest path or the barrier that was asked for, get such bands from two starts, and keep the lower. Those have 7 to 35 images between their ends, whatever number the run has set, and springs of 5 eV/Å². FIRE moves them whole for up to 250 steps, and only then do their top images climb, by BFGS. They are given up 220 minutes into the search, and in this potential the search's other two limits on time are 180 minutes longer than usual.", "Fixed settings of DFT's correction of a hop: it takes up to 10 quasi-Newton steps, which start from the potential's force constants and move no atom over 0.2 Å. They end once the next is predicted to change the energy by under 0.02 eV, or 0.06 after the last that is allowed, and that change is added. A saddle whose first forces reach 0.15 eV/Å (rms) is also tested by a step off it, if any step is left.", "The remaining notes are on the crystal's structure and ground state.", "In our tests on oxides of divalent Mn or Ni, the gap in r²SCAN with a U was mostly too narrow, by up to 1.8 eV.", "r²SCAN+U can choose the wrong magnetic order, or give one to a crystal that really has none."], "caution": "Some of these results are doubtful; see the notes after them.", "structure": {"cell": {"a": 5.662, "c": 16.746}, "sites": [["Ca", "3a", 0, 0, 0], ["Ni", "3b", 0, 0, 0.5], ["Ni", "9d", 0.5, 0, 0.5], ["O", "6c", 0, 0, 0.2233], ["O", "18h", 0.1557, 0.8443, 0.1073]], "relaxed_in": "r²SCAN+U (U = 2.4 eV on Ni)", "starting_structure": "a calculated one from the Materials Project"}, "values": {"barrier_eV": 0.66, "path_crosses_the_crystal": "in the ab plane", "hops_calculated_in_DFT": [{"between": "two Ca sites", "length_Å": 5.66, "direction": "along a", "saddle_above_the_lowest_form_eV": 0.66}], "neighbours_of_the_moving_ion": {"at_the_limiting_saddle": "3 O at 2.17 to 2.54 Å, 3 more O at 2.56 to 2.64 Å and 2 Ni at 2.93 Å", "nearest_other_atom_there": "O at 3.51 Å", "nearest_O_there_had_they_not_moved": "1.95 to 2.83 Å", "nearest_O_when_it_is_on_its_lattice_site": "6 at 2.36 Å"}, "by_the_learned_potential_alone": {"barrier_without_size_correction_eV": 1.03, "energies_along_the_limiting_hop_without_size_correction_eV": [0.0, 0.14, 0.72, 1.03, 0.63, 0.48, 0.67, 0.94, 0.69, 0.14, 0.0], "limiting_hop_bows_by_Å": 0.0}}, "ground_state": {"method": "r²SCAN+U", "program": "dft", "energy_above_hull_meV_per_atom": 24, "magnetic_order": "antiferromagnetic"}, "notes_on_the_results": {"notes": ["The barrier isn't corrected for the strain between the defect and its periodic copies, which is often worth 0.1 eV. The potential's correction, from a cell of 312 atoms (12.9 Å), wasn't applied, since the potential misses r²SCAN+U's energy for a form or saddle here by over 0.2 eV. With the larger cell's energies, the potential's own barrier would go from 1.03 to 1.08 eV. No elastic band was run there, and its forms and saddles were only relaxed again, so one of them may have turned into another. By a sum over point charges, the charge's interaction with its copies makes the barrier too high by about 1.8 eV divided by the static permittivity, which wasn't calculated.", "In the potential, and before any correction for the cell's size, the limiting hop has a resting place on the way, 0.55 eV below the saddle.", "The supercell's net moment is 0.0 μB with the vacancy at rest, and 2.0 at the saddle. Each was started from one pattern of spins, and other states of the spins or orbitals, which weren't searched, could shift the barrier.", "On the potential's vacancy and saddle, r²SCAN+U found forces of 0.35 eV/Å (rms). Relaxing them in r²SCAN+U moved atoms by up to 0.20 Å. That took 7 steps for the vacancy and 5 steps for the saddle.", "Of 3 candidate hops, the potential has a finished band for 1. Those with no finished band include one of 8.60 Å along ⟨2 −2 1⟩, whose roughly relaxed middle lies at 2.40 eV.", "The limiting hop has another hump, at 0.94 eV in the potential, which DFT didn't calculate, so the barrier may be higher.", "No barrier is given for all three directions, since the search in the learned potential failed to reach the saddle of a hop that may decide the barrier.", "PET-OMat learned the oxides and fluorides of Ni with a Hubbard U. PET-OMat takes no spins as input, and learned mostly from parallel ones.", "In the supercell the potential has 1.03 eV for the saddle that limits its own easiest path, and on the same structures, with no atom moved, a second potential, MACE-MPA-0, has 0.63 eV."]}, "run_times": {"this_property": ["The learned potential PET-OMat, relaxations and nudged elastic bands for a vacancy's hops, then single points of the smaller cell in MACE-MPA-0 (103 atoms, at least 1 path, minima and saddles relaxed again with 311 atoms): 13 min on 16 vCPUs (AMD EPYC).", "The learned potential PET-OMat, finite-difference Hessian to precondition DFT's steps, 2 runs (103 atoms): 91 to 98 s each on 4 vCPUs (AMD EPYC).", "r²SCAN+U single point, 15 runs (103 atoms, 4 k-points, spin-polarised, charged cell): 41 to 88 s each on 16 vCPUs (AMD EPYC), summing to 14 min.", "Together these used 7.6 vCPU-hours."]}}